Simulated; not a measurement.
{"formula": "Ag3NSeO3", "space_group": "R3c", "property": "spontaneous polarisation and its reversal", "method": {"name": "r²SCAN, with a search for a non-polar structure from which the Berry phase could be followed, at 0 K", "program": "The DFT code, with our own scripts for that search", "known_error": "The error of these figures isn't known, since our tests against measurement counted no such run."}, "notes": ["Of three far references that were found, DFT was given only the one that a learned potential, PET-OMat, chose after relaxing each itself. No value here is the potential's.", "References were sought only in the crystal's primitive cell. An antipolar order that needs a larger cell wasn't tried, and could lie far lower, even below the crystal.", "The search can miss a real ferroelectric, as in our tests it did NaNO₂, which reverses by turning its groups.", "The remaining notes are on the crystal's structure and ground state.", "r²SCAN puts Cu's and Ag's filled d levels too high, so such a compound's gap is typically 0.8 to 1.5 eV too narrow, and can close."], "caution": "Some of these results are doubtful; see the notes after them.", "values": {"spontaneous_polarisation_μC_per_cm2": null, "switching_barrier_upper_bound_meV_per_atom": null, "polar_well_depth_upper_bound_meV_per_atom": null, "ideal_switching_field_upper_bound_MV_per_cm": null}, "structure": {"cell": {"a": 8.462, "c": 11.555}, "sites": [["Ag", "18b", 0.0609, 0.2614, 0], ["N", "6a", 0, 0, 0.068], ["Se", "6a", 0, 0, 0.2174], ["O", "18b", 0.0733, 0.2086, 0.2726]], "relaxed_in": "r²SCAN", "starting_structure": "a measured one from the Crystallography Open Database"}, "ground_state": {"method": "r²SCAN", "program": "dft", "energy_above_hull_meV_per_atom": 327, "magnetic_order": "none"}, "notes_on_the_results": {"notes": ["This run failed a check, so its figures are only in these notes, as calculated, and aren't given as values. The non-polar structure that was found is so distant that, without a firm path to it, it says little of the polar well.", "No polarisation or barrier is given. The reference is a non-polar structure halfway to the reversed crystal, but it has no gap, or one under 0.15 eV, in r²SCAN (whose gaps are usually too narrow). Each atom is taken straight to a nearby place of its kind in the reversed copy, so routes on which a group turns far, and most on which layers slide, aren't tried.", "Relaxed with its symmetry held, the reference has space group C2/c, and came out 409 meV per atom above the crystal.", "With its own axes and origin, it has a = 8.155 Å, b = 8.978 Å, c = 5.86 Å and beta = 100.21°, with Ag at 4e (0, 0.5312, 0.25), Ag at 8f (0.1197, 0.1298, 0.4852), N at 4e (0, 0.7743, 0.25), Se at 4c (0.25, 0.25, 0), O at 4e (0, 0.2944, 0.25) and O at 8f (0.2329, 0.0605, 0.1806).", "The reference lies so high that it says little of how firmly the crystal is polar, and no depth is given for the polar well.", "The search found only far references, which take a large shear, or a shift of over 1.2 Å for some atom or 0.56 Å as a root mean square. A real crystal may well not switch by so long a route."]}, "run_times": {"this_property": ["The learned potential PET-OMat, screening of polarisation-switching paths (16 atoms, 3 paths): 14 s on 4 vCPUs (Intel Xeon).", "r²SCAN relaxation, 3 runs (16 atoms): from 29 s (96 k-points, 17 steps) to 52 s (448 k-points, 9 steps) on 16 vCPUs (AMD EPYC), summing to 1.9 min.", "r²SCAN single point (16 atoms, 448 k-points): 17 s on 16 vCPUs (AMD EPYC).", "Together these used 36 vCPU-minutes."]}}